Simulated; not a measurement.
{"property": "core-level binding energies and their shifts (XPS)", "surface": "4H-SiC(0001), with one OH on each top Si atom", "species": "Zr(NMe2)4 (tetrakis(dimethylamido)zirconium), after a reaction on the surface. It has become C8H26N4Zr (with H2 from the slab, bonded to the surface's O). Within the slab 2 O–H bonds opened.", "structure_from": "r²SCAN+rVV10 in our DFT code relaxed it, after a search with a learned potential. That search was for the whole adsorbate and met this product on the way, so other products may lie lower, and the barrier to it wasn't calculated. In that functional it lies at -2.74 eV from the clean slab and the free adsorbate.", "series": ["Core levels of the products of the adsorption of compounds of Zr on 4H-SiC(0001), with one OH on each top Si atom, changing the ligands", "Core levels of the products of the adsorption of the compounds M(NMe2)4 on 4H-SiC(0001), with one OH on each top Si atom, changing the central atom M", "Core levels of the products of the adsorption of Zr(NMe2)4 on hydroxylated (0001) faces of semiconductors, changing the compound"], "slab": "The slab was cut from the bulk crystal, with 4 bilayers and an H-capped back. The lowest bilayer and its H are held. The best arrangements from annealing with the learned potential PET-MAD-S were at most 0.01 eV lower in DFT. Here its cell has 56 C, 48 Si, 48 H, 12 O, Zr and 4 N in all, on 0.98 nm², which makes 1.02 of the added species per nm². The full, ordered layer is an idealised ending. It ends on a hexagonally stacked bilayer, which is one of this polytype's two sorts of terrace.", "definition": "A binding energy is the energy that takes one electron out of that atom's core shell, with the other electrons relaxed and the nuclei held, as in the main line of an X-ray photoelectron spectrum (XPS). It counts from the clean face's vacuum level, with the substrate's own lines held where they are on the clean face, as spectra are aligned in practice. A measured spectrum counts from the sample's Fermi level, and so lies several eV lower, so it's the distances between the lines here, the substrate's included, that compare with one. A shift is this line less the other, so that a positive one is a higher binding energy. Its initial-state part is the change in the depth of the shell's Kohn–Sham level without a hole, and its final-state part is the rest, which is negative where the hole is better screened. Satellites, multiplets and vibrations are left out.", "method": "Plane-wave PAW DFT in VASP 6.6.1, in r²SCAN, HSE06 and PBEsol, all on that one structure, with a cutoff of 450 eV, real-space projectors, Gaussian smearing of 0.05 eV, the Γ point, and the Coulomb kernel cut off across the vacuum. The PAW files are C, Si_GW, H, O, Zr_sv and N_GW. Each energy is the difference of two self-consistent total energies, with and without the hole (ΔSCF). The hole is spherical and has no spin, and the rest of the core is frozen. The runs have no spin. The electron leaves the slab. Our own classical correction turns the thin slab, with a hole in every cell, into a thick solid with one hole. It treats the hole as a charge in a layered dielectric (after Komsa and Pasquarello, Phys. Rev. Lett. 110, 095505, 2013), whose permittivity is the slab's own answer to a field in r²SCAN. With a hole the bands' fillings are held, with few or no empty bands, so VASP's warnings of too few bands and of their order are expected. The energy is minimised until a step gains under 3 meV, or for at most 16 steps (twice, if those still gain over 30), in PBEsol from the ground state's orbitals, and then in each other functional from the last one's. That aims at the state which grows out of the ground state, though where the hole pulls an empty level down, electrons can drift into it. Charges are Bader's, from critic2, and count the hole's own. They're only a rough guide to a shift, since a hole makes its atom's basin swell, and the border between two atoms of one element moves easily. So a species' gain of Bader electrons overstates what the hole draws from the slab, most of all where its atom is bonded to the surface. A bond here is a distance within about 0.4 Å of the sum of two covalent radii.", "scale": "The calculation gives only differences, so each functional is made to match one measured line of each element, which no shift depends on: Zr 3d5/2 at 178.8 eV from the Fermi level in zirconium (as given by the X-Ray Data Booklet), with HSE06 made to match r²SCAN on ZrCl4 gas instead; N 1s at 405.52 eV in NH3 gas (as given by Jana and Herbert, 2023); C 1s at 290.84 eV in CH4 gas (as given by Wang and Chong, 2025); O 1s at 539.9 eV in H2O gas (as given by Ozaki et al., 2016); Si 2p3/2 at 107.1 eV in SiH4 gas (our estimate from the 107.3 eV that Ozaki et al., 2016 give for Si 2p, which we take for the doublet's centre). ", "known_errors": "Our lab check was on bare and ended faces of Si, Ge, diamond and SiC, small organic molecules on Si and Ge, and bare III–V faces. r²SCAN missed 31 measured shifts between two lines of one element in one sample by 0.12 eV on average, or 25% of their mean size (HSE06 by 0.12 eV and PBEsol by 0.14 eV), and by 0.6 at most, and had the right sign in 24 of the 25 of 0.2 eV or more. It missed 6 distances between lines of unlike elements by 0.17 eV on average, or 0.06% (HSE06 by 0.16 eV and PBEsol by 0.24 eV), and by 0.3 at most. In a change of those from one species or surface to another it missed by 0.23 eV, or 25% of the changes' mean size. That met our own marks. It had no case like this one, with such a species on this sort of substrate, so these values' errors may be larger. A transition metal's own line in a compound is less sure: r²SCAN missed 6 measured shifts of Ti, Cr, Fe and Co between gases by 0.45 eV on average, or 18% (HSE06 by 0.30 eV). The scale of Zr is set in a metallic crystal, and carries over to other materials less well. On such scales r²SCAN's binding energies of gases were off from measurements by -0.1 to +0.1 eV for Sn, -1.2 to -0.3 eV for Ti, -1.1 to -0.3 eV for Cr, +0.3 to +0.4 eV for Fe and +0.2 to +0.9 eV for Co (at most 0.3%), and no other element was tested. A distance between such a line and another element's has that error too, and shifts between like compounds should be surer. On the molecules by which we chose the PAW files, r²SCAN's shifts differed on average from those of all-electron PySCF, whose whole core relaxes, by 0.05 eV for Zr (2%; 4 molecules; 0.05 eV in the final-state part alone), 0.04 eV for N (1%; 8 molecules; 0.02 eV in the final-state part alone), 0.05 eV for C (1%; 10 molecules; 0.03 eV in the final-state part alone), 0.03 eV for O (2%; 8 molecules; 0.05 eV in the final-state part alone) and 0.18 eV for Si (7%; 6 molecules; 0.11 eV in the final-state part alone). In tests on a few insulators and semiconductors, a line moved by 0.03 eV on average and 0.16 at most with the holes twice as far apart, at the same coverage (21 holes, in PBEsol); by 0.03 eV on average and 0.10 at most with a thicker slab (9 holes, in PBEsol); by 0.01 eV on average and 0.08 at most with a finer k-mesh (15 holes, in PBEsol); by 0.03 eV on average and 0.13 at most with a cutoff of 600 eV and exact projectors (9 holes, in r²SCAN). Between our thin slabs of one compound, the distance of the substrate's own lines from each other varies by up to about 0.4 eV (0.7 in SrTiO₃). No shift of a surface species from a free molecule was checked against measurements, and such a one also has the error of the face's vacuum level. The lines are for this coverage, and include the field of the species in the other cells. In three PBEsol tests outside metals, a quarter of the coverage moved a line by 0.14 to 0.37 eV, or 14 to 27% of the species' change to the vacuum level. A line also depends on its structure: bonds 0.02 Å shorter moved one molecule's Hf 4f by 0.22 eV.", "substrate": {"about": "Its own lines are of a hole on one atom near the clean slab's middle, which is only 6 Å under its outermost atoms, moved by their initial-state shifts to the mean of that element's atoms there.", "binding_energy_eV": {"Si 2p3/2": {"r²SCAN": 105.33, "HSE06": 105.47, "PBEsol": 105.29}, "C 1s": {"r²SCAN": 287.65, "HSE06": 287.85, "PBEsol": 287.87}}, "electronic_permittivity_in_the_slab's_middle_in_r²SCAN": 6.6, "change_of_the_vacuum_level_from_the_clean_face's_in_r²SCAN_eV": -0.76}, "lines": [{"line": "Zr 3d5/2", "atom": "Zr1", "which_is": "Zr in C8H26N4Zr, bonded to 4 N, and to 3 O of the surface", "atoms_like_it_with_itself": 1, "bond_lengths_ang": {"N": [2.07, 2.09, 2.4, 2.58], "surface O": [2.06, 2.47, 2.77]}, "height_over_the_clean_face's_outermost_heavy_atom_ang": 1.7, "binding_energy_eV": {"r²SCAN": 186.13, "HSE06": 186.21, "PBEsol": 185.74}, "shifts": [{"from": "free Zr(NMe2)4's Zr bonded to 4 N", "eV": {"r²SCAN": 0.92, "HSE06": 0.99, "PBEsol": 0.81}, "initial-state_part_in_r²SCAN_eV": 1.91, "final-state_part_in_r²SCAN_eV": -0.99}], "in_r²SCAN": {"bader_charge_without_and_with_the_hole_e": [2.51, 2.44], "species'_gain_of_bader_electrons_with_the_hole": 0.3, "correction_for_the_hole's_images_already_included_eV": 3.96}}, {"line": "N 1s", "atom": "N2", "which_is": "N in C8H26N4Zr, bonded to H, 2 C and Zr", "atoms_like_it_with_itself": 2, "bond_lengths_ang": {"H": [1.05], "C": [1.47, 1.47], "Zr": [2.4]}, "hydrogen_bonds": ["donated to O, 1.65 Å from the H"], "height_over_the_clean_face's_outermost_heavy_atom_ang": 2.1, "binding_energy_eV": {"r²SCAN": 403.83, "HSE06": 403.93, "PBEsol": 403.88}, "shifts": [{"from": "free Zr(NMe2)4's N bonded to 2 C and Zr", "eV": {"r²SCAN": 0.98, "HSE06": 1.06, "PBEsol": 0.87}, "initial-state_part_in_r²SCAN_eV": 1.55, "final-state_part_in_r²SCAN_eV": -0.57}], "in_r²SCAN": {"bader_charge_without_and_with_the_hole_e": [-1.24, -1.23], "species'_gain_of_bader_electrons_with_the_hole": 0.13, "range_of_the_like_atoms'_initial-state_shifts_from_this_one_eV": [0.0, 0.24], "correction_for_the_hole's_images_already_included_eV": 3.93}}, {"line": "C 1s", "atom": "C3", "which_is": "C in C8H26N4Zr, bonded to 3 H and N", "atoms_like_it_with_itself": 8, "bond_lengths_ang": {"H": [1.09, 1.09, 1.09], "N": [1.47]}, "height_over_the_clean_face's_outermost_heavy_atom_ang": 2.5, "binding_energy_eV": {"r²SCAN": 290.35, "HSE06": 290.41, "PBEsol": 290.27}, "shifts": [{"from": "the substrate's own line", "eV": {"r²SCAN": 2.69, "HSE06": 2.56, "PBEsol": 2.41}, "initial-state_part_in_r²SCAN_eV": 0.88, "final-state_part_in_r²SCAN_eV": 1.81}, {"from": "free Zr(NMe2)4's C bonded to 3 H and N (the mean of 8 such atoms, at 290.89 eV in r²SCAN, which lie from 290.81 to 290.98)", "eV": {"r²SCAN": -0.55, "HSE06": -0.51, "PBEsol": -0.59}, "initial-state_part_in_r²SCAN_eV": 0.48, "final-state_part_in_r²SCAN_eV": -1.03}], "in_r²SCAN": {"bader_charge_without_and_with_the_hole_e": [0.34, -0.8], "species'_gain_of_bader_electrons_with_the_hole": 0.1, "range_of_the_like_atoms'_initial-state_shifts_from_this_one_eV": [-0.14, 0.2], "correction_for_the_hole's_images_already_included_eV": 3.96}}, {"line": "N 1s", "atom": "N4", "which_is": "N in C8H26N4Zr, bonded to 2 C and Zr", "atoms_like_it_with_itself": 2, "bond_lengths_ang": {"C": [1.45, 1.45], "Zr": [2.07]}, "height_over_the_clean_face's_outermost_heavy_atom_ang": 3.2, "binding_energy_eV": {"r²SCAN": 402.43, "HSE06": 402.51, "PBEsol": 402.58}, "shifts": [{"from": "free Zr(NMe2)4's N bonded to 2 C and Zr", "eV": {"r²SCAN": -0.41, "HSE06": -0.37, "PBEsol": -0.43}, "initial-state_part_in_r²SCAN_eV": 0.58, "final-state_part_in_r²SCAN_eV": -0.99}], "in_r²SCAN": {"bader_charge_without_and_with_the_hole_e": [-1.27, -1.2], "species'_gain_of_bader_electrons_with_the_hole": 0.16, "range_of_the_like_atoms'_initial-state_shifts_from_this_one_eV": [0.0, 0.13], "correction_for_the_hole's_images_already_included_eV": 4.06}}, {"line": "O 1s", "atom": "O5", "which_is": "surface O bonded to Si, and to Zr of the species", "atoms_like_it_with_itself": 1, "bond_lengths_ang": {"Si": [1.63], "species Zr": [2.06]}, "height_over_the_clean_face's_outermost_heavy_atom_ang": 0.1, "binding_energy_eV": {"r²SCAN": 535.01, "HSE06": 535.0, "PBEsol": 535.05}, "in_r²SCAN": {"bader_charge_without_and_with_the_hole_e": [-1.48, -0.87], "correction_for_the_hole's_images_already_included_eV": 3.68}}, {"line": "O 1s", "atom": "O6", "which_is": "surface O bonded to Si", "atoms_like_it_with_itself": 1, "bond_lengths_ang": {"Si": [1.6]}, "hydrogen_bonds": ["accepted from O, 1.83 Å from the H", "accepted from O, 1.82 Å from the H", "accepted from N, 1.65 Å from the H"], "height_over_the_clean_face's_outermost_heavy_atom_ang": 0.0, "binding_energy_eV": {"r²SCAN": 533.98, "HSE06": 533.92, "PBEsol": 534.12}, "in_r²SCAN": {"bader_charge_without_and_with_the_hole_e": [-1.52, -0.88], "correction_for_the_hole's_images_already_included_eV": 3.58}}, {"line": "O 1s", "atom": "O7", "which_is": "surface O bonded to H and Si, and to Zr of the species", "atoms_like_it_with_itself": 2, "bond_lengths_ang": {"H": [0.97], "Si": [1.68], "species Zr": [2.77]}, "hydrogen_bonds": ["donated to O, 2.07 Å from the H"], "height_over_the_clean_face's_outermost_heavy_atom_ang": 0.0, "binding_energy_eV": {"r²SCAN": 537.04, "HSE06": 537.04, "PBEsol": 536.92}, "in_r²SCAN": {"bader_charge_without_and_with_the_hole_e": [-1.48, -0.9], "range_of_the_like_atoms'_initial-state_shifts_from_this_one_eV": [0.0, 0.2], "correction_for_the_hole's_images_already_included_eV": 3.62}}], "agreement_of_the_functionals": {"shifts_whose_sign_they_agree_on": 5, "shifts_whose_sign_they_disagree_on": 0, "their_mean_span": "0.16 eV, or 14% of the shifts' mean size"}, "clean_face's_top_atoms'_binding_energies_in_r²SCAN_eV": ["O bonded to H and Si, 0.0 Å deep: 536.83", "C bonded to 4 Si, 2.3 Å deep: 287.61"], "structure": {"about": "In Å, with z along the outward normal. The atoms with lines are numbered, and the rest of the species and the slab's nearest atoms follow.", "cell_ang": [[10.652, 0.0, 0.0], [-5.326, 9.225, 0.0], [0.0, 0.0, 27.0]], "atoms": ["Zr1 0.00 0.00 0.00", "N2 1.57 -1.77 0.39", "C3 -1.42 3.13 0.76", "N4 -1.08 -1.00 1.46", "O5 -0.51 -1.10 -1.67", "O6 2.38 -3.12 -1.75", "O7 2.15 0.24 -1.72", "H -2.18 1.81 -0.54", "H 1.87 -2.09 -0.56", "C 0.98 -3.00 0.94", "C 2.80 -1.46 1.13", "H 0.12 -3.29 0.34", "H 1.71 -3.82 0.90", "H 0.68 -2.85 1.98", "H 2.56 -1.15 2.15", "H 3.35 -0.66 0.65", "H 3.46 -2.34 1.18", "C -0.88 -1.05 2.89", "C -2.18 -1.87 1.09", "H -0.93 -2.09 3.25", "H 0.09 -0.65 3.17", "H -1.65 -0.49 3.44", "H -2.32 -1.91 0.01", "H -3.13 -1.57 1.55", "H -1.99 -2.91 1.41", "C 2.65 1.80 0.88", "N 1.32 1.27 1.02", "C 0.81 1.67 2.32", "H 3.13 1.46 -0.03", "H 3.29 1.49 1.73", "H 2.65 2.90 0.89", "H -0.23 1.38 2.46", "H 1.40 1.22 3.14", "H 0.86 2.76 2.44", "N -1.84 1.76 0.42", "C -3.01 1.41 1.23", "H -0.46 3.37 0.29", "H -2.15 3.86 0.41", "H -1.32 3.22 1.84", "H -3.46 0.49 0.86", "H -2.71 1.25 2.27", "H -3.77 2.20 1.21", "H 2.93 -0.27 -1.42", "Si 2.19 -2.86 -3.32", "Si -0.48 -1.25 -3.29", "Si 2.16 0.25 -3.40", "H 4.07 -3.72 -1.46", "H 2.01 -4.89 -1.47", "H 2.81 2.88 -1.34", "H 7.65 -0.65 -1.41", "O 7.48 -2.84 -1.76", "H 0.43 2.38 -1.47", "O -0.27 1.74 -1.73", "O 7.40 0.22 -1.74", "O 1.98 -5.84 -1.74", "H 9.31 -3.87 -1.40", "O 4.80 1.79 -1.75", "O 10.09 -4.34 -1.74", "H 6.67 -3.25 -1.41", "O 4.90 -4.18 -1.75", "O 2.08 3.34 -1.77", "C 3.95 -2.79 -4.03", "C 1.26 -4.35 -4.02", "C -1.38 0.28 -3.98", "O 4.75 -1.19 -1.75", "H 5.27 -0.44 -1.42"]}, "run_times": ["the ground state of a slab in VASP, in PBEsol and then r²SCAN and then HSE06, with its answer to a field (169 atoms): 944 s on 16 vCPUs (AMD EPYC).", "a core hole of a slab in VASP, in PBEsol and then r²SCAN and then HSE06, 7 runs (169 atoms): 725 to 1,061 s each on 16 vCPUs (AMD EPYC)."]}